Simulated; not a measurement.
{"formula": "Hf2Fe3Al", "space_group": "P6_3/mmc", "property": "relaxed structure and formation energy", "method": {"name": "r²SCAN", "program": "dft", "known_error": "On magnetic metals in our tests, it missed measured formation enthalpies by 0.08 eV per atom and volumes by 2% on average. Its competing phases and elements may have used any of our builds. Put on one zero, their energies agreed within 0.13 meV per atom in nine of ten, but about one magnetic run in fifty ended in another state."}, "notes": ["A learned potential took the relaxation's first steps, and DFT finished it. No distortion of lower symmetry was looked for, except any that an order of spins or orbitals brings, so the crystal may be unstable against one.", "The values with spin–orbit coupling rest on a further run, with no atom moved and the spins started along c. All the others leave it out.", "The hull is built from a list of measured and predicted phases of these elements, in the same method. Most of those were relaxed by a learned potential and then loosely by DFT, which in a few left the potential's cell as it was.", "In our tests the cohesive energies of 22 transition metals missed by 0.4 eV per atom on average, and a compound carries its elements' errors in proportion.", "The states at the Fermi level are averaged over about 0.1 eV.", "The formation energy is relative to hcp Hf, ferromagnetic bcc Fe and fcc Al.", "Our list of phases has no other structure of this formula, so none was compared.", "r²SCAN puts the magnetic metals Cr, Fe and Co too low in energy beside many of their compounds, so one that has been made can seem unstable, most of all where that element is among its competing phases. In our tests, the formation energies of CoSb, Co₂P, Zr₂Co, HfCo₂, FeGe, FeSi and Cr₃Si lay about 0.1 to 0.2 eV per atom above measured ones, but those of Pt's alloys with Cr or Fe (CrPt₃, FePt, FePt₃ and Fe₃Pt) lay about as far below.", "r²SCAN can give a metal moments that are too large, or that the real one lacks, and can choose the wrong order."], "caution": "Some of these results are doubtful; see the notes after them.", "values": {"formation_energy_eV_per_atom": -0.335, "energy_above_hull_meV_per_atom": 0, "cohesive_energy_eV_per_atom": 5.39, "band_gap_eV": 0.0, "states_at_fermi_level_per_eV_per_atom": 0.49, "unenhanced_sommerfeld_coefficient_mJ_per_K2_per_mol_of_atoms": 1.15, "density_g_per_cm3": 10.31, "volume_Å3_per_atom": 14.81, "magnetic_order": "antiferromagnetic", "kind_of_order_is_decided_in_this_method": true, "net_moment_μB_per_formula_unit": 0.0, "formation_energy_with_spin_orbit_eV_per_atom": -0.34, "band_gap_with_spin_orbit_eV": 0.0, "states_at_fermi_level_with_spin_orbit_per_eV_per_atom": 0.5, "dimensions_of_bonding": 3, "is_polar": false, "nearest_neighbours_Å": {"Fe–Fe": 2.43, "Fe–Al": 2.53, "Hf–Fe": 2.93}, "neighbours": {"Hf": "9 Fe at 2.93 Å, 3 Al at 2.94 Å and 4 Hf (1 at 3.03 and 3 at 3.08 Å)", "Fe": "4 Fe (2 at 2.43 and 2 at 2.58 Å), 2 Al at 2.53 Å and 6 Hf at 2.93 Å [icosahedron]", "Al": "6 Fe at 2.53 Å and 6 Hf at 2.94 Å [icosahedron]"}, "lowest_mixture_of_other_formulas": [{"formula": "HfFe2", "space_group": "Fd-3m", "share_of_atoms": 0.667, "formation_energy_eV_per_atom": -0.256, "structure_is_from": "the Materials Project"}, {"formula": "Hf2FeAl3", "space_group": "P6_3/mmc", "share_of_atoms": 0.333, "formation_energy_eV_per_atom": -0.466, "structure_is_from": "Alexandria"}], "energy_above_that_mixture_meV_per_atom": -9}, "structure": {"cell": {"a": 5.012, "c": 8.167}, "sites": [["Hf", "4f", "1/3", "2/3", 0.0644], ["Fe", "6h", 0.8281, 0.6562, 0.25], ["Al", "2a", 0, 0, 0]], "relaxed_in": "r²SCAN", "before_relaxation": {"source": "a calculated one from the Alexandria database", "space_group": "P6_3/mmc", "cell": {"a": 5.009, "c": 8.068}, "sites": [["Hf", "4f", "1/3", "2/3", 0.0648], ["Fe", "6h", 0.8273, 0.6546, 0.25], ["Al", "2a", 0, 0, 0]]}}, "notes_on_the_results": {"notes": ["The relaxed crystal is itself among the listed phases, one built by analogy with a form of Zr₂Fe₃Al.", "In its magnetic order, a distortion shifts atoms by up to 0.01 Å, which is averaged out in the structure that is given."]}, "run_times": {"relaxation_and_ground_state": ["The learned potential PET-OMat, first guess at the structure, which DFT may not use (12 atoms): 21 s on 4 vCPUs (AMD EPYC).", "r²SCAN single point, 5 runs (12 atoms, spin-polarised): from 36 s (75 k-points) to 3.6 min (196 k-points, light settings) on 4 vCPUs (Intel Xeon), summing to 7.5 min.", "r²SCAN relaxation, 4 runs (spin-polarised): from 12 s to 41 s (both of those: 12 atoms, 320 k-points, 6 steps) on 16 vCPUs, summing to 97 s.", "r²SCAN single point, 7 runs (12 atoms, light settings): from 21 s (245 k-points) to 72 s (196 k-points, spin-polarised) on 4 vCPUs (Intel Xeon), summing to 4.4 min.", "r²SCAN single point, 16 runs (spin-polarised): from 7 s to 59 s (both of those: 12 atoms, 245 k-points, light settings) on 16 vCPUs, summing to 6.4 min.", "r²SCAN single point with band energies (24 atoms, 300 k-points, bands at 95 k-points, spin-polarised): 87 s on 16 vCPUs (Intel Xeon).", "r²SCAN single point with density of states (24 atoms, 72 k-points, 576-point k-mesh for the density of states, spin-polarised): 25 s on 16 vCPUs (AMD EPYC).", "r²SCAN+SOC single point with density of states (24 atoms, 72 k-points, 576-point k-mesh for the density of states): 1.8 min on 16 vCPUs (AMD EPYC).", "Together these used 3.9 vCPU-hours."]}}